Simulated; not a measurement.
{"formula": "ScCo6Ge6", "space_group": "Imm2", "property": "Bader charges", "method": {"name": "r²SCAN, with Bader's analysis of the density", "program": "our DFT code", "known_error": "In our tests on over 100 crystals, our DFT code's and VASP's mean charges of an element differed by 0.01 e in the median, and by about 0.3 e at most, in perchlorates, where our DFT code's match a calculation with all the electrons."}, "notes": ["Sites are numbered by element in the order of the structure's list, and are given only where an element's atoms differ by 0.05 e or more.", "A Bader charge is not an oxidation state: in a salt it's usually smaller, and in an alloy it also counts how the atoms share the space.", "Our own script averages the atoms' charges, and gives any maximum of the density on a bond between two like atoms of a non-metal or metalloid to those atoms.", "Electrons between the atoms, as in an electride, count as an atom's unless the density has a maximum there.", "The remaining notes are on the crystal's structure and ground state.", "r²SCAN puts the magnetic metals Cr, Fe and Co too low in energy beside many of their compounds, so one that has been made can seem unstable, most of all where that element is among its competing phases."], "caution": "The crystal's structure or ground state is in some doubt; see the notes after the results.", "structure": {"cell": {"a": 7.695, "b": 8.665, "c": 5.016}, "sites": [["Sc", "2a", 0, 0, 0], ["Co", "4c", 0.253, 0, 0.4742], ["Co", "8e", 0.2493, 0.2626, 0.2621], ["Ge", "4c", 0.3413, 0, 0.9993], ["Ge", "4d", 0, 0.1652, 0.4993], ["Ge", "4d", 0, 0.3334, 0]], "relaxed_in": "r²SCAN", "starting_structure": "a calculated one from the Alexandria database"}, "values": {"mean_charges_e": {"Sc": 1.57, "Co": -0.19, "Ge": -0.08}, "charges_of_unlike_sites_e": {"Ge1": -0.08, "Ge2": -0.16, "Ge3": 0.02}, "mean_basin_volumes_Å3": {"Sc": 10.3, "Co": 11.4, "Ge": 14.7}}, "ground_state": {"method": "r²SCAN", "program": "our DFT code", "energy_above_hull_meV_per_atom": 33, "magnetic_order": "antiferromagnetic"}, "notes_on_the_results": {"notes": ["The remaining notes are on the crystal's structure and ground state.", "The crystal's relaxation began in space group Immm with 13 atoms in the primitive cell, and didn't keep that symmetry.", "DFT often gives a metal weak moments that the real one lacks, so this one's may not be real."]}, "run_times": {"this_property": ["Our DFT code, r²SCAN single point with Bader charges (26 atoms, 300 k-points, spin-polarised): 14 min on 32 vCPUs (Intel Xeon)."]}}